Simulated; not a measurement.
{"formula": "Cs2SnVBr6", "space_group": "Fm-3m", "property": "effective masses", "method": {"name": "r²SCAN+U+rVV10 without spin–orbit coupling or phonons, as the bare bands' conductivity masses, averaged over each edge's carriers at 300 K", "program": "The DFT code and BoltzTraP2 26.3.1"}, "notes": ["The distance to the next band is the least at one k-point, among the states within 0.1 eV of the edge.", "The masses are averaged over magnetic domains.", "Spin–orbit coupling on its heavy atoms can change the masses markedly.", "The moments are held in their order, which a real crystal may have lost at 300 K. Another order, even of nearly the same energy, can halve or double a heavy mass.", "These masses can depend strongly on the U, and with the same U two codes differed by a quarter in one of our tests. Real carriers in such a crystal may hop as small polarons, which are left out.", "The remaining notes are on the crystal's structure and ground state.", "In our tests on five chlorides and bromides, the gap in r²SCAN with a U was up to 1.5 eV too narrow.", "r²SCAN+U+rVV10 can choose the wrong magnetic order, or give one to a crystal that really has none."], "caution": "Some of these results are doubtful; see the notes after them.", "values": {"electron_mass_mₑ": 1.1, "electron_density_of_states_mass_mₑ": 3.5, "effective_density_of_conduction_states_at_300_K_per_cm3": 1.6e+20, "distance_to_the_next_conduction_band_of_its_spin_eV": 0.0, "hole_mass_mₑ": 14, "hole_density_of_states_mass_mₑ": 17, "effective_density_of_valence_states_at_300_K_per_cm3": 1.7e+21, "distance_to_the_next_valence_band_of_its_spin_eV": 0.0}, "structure": {"cell": {"a": 11.088}, "sites": [["Cs", "8c", 0.25, 0.25, 0.25], ["Sn", "4a", 0, 0, 0], ["V", "4b", 0.5, 0.5, 0.5], ["Br", "24e", 0.2615, 0, 0]], "relaxed_in": "r²SCAN+U+rVV10 (U = 1 eV on V)", "starting_structure": "a calculated one from the Alexandria database"}, "ground_state": {"method": "r²SCAN+U+rVV10", "program": "dft", "energy_above_hull_meV_per_atom": 37, "magnetic_order": "antiferromagnetic"}, "notes_on_the_results": {"notes": ["The magnetic cell is twice as large as the crystal's primitive cell. That folds the bands, so the next band can be the same one, brought from another wavevector."], "on_the_method": {"known_error": "We have no test on magnets or on bands as narrow as its holes', whose masses depend strongly on the functional and the U, and whose real carriers often hop as small polarons."}}, "run_times": {"this_property": ["r²SCAN+U+rVV10 single point with band energies, 7 runs (20 atoms, 64 k-points, spin-polarised): from 20 s (bands at 1 k-point) to 3.4 min (bands at 320 k-points) on 16 vCPUs (Intel Xeon), summing to 12 min.", "BoltzTraP2, band interpolation and Boltzmann transport (20 atoms, 14 bands, 396 irreducible k-points): 9 s on 4 vCPUs (Intel Xeon).", "Together these used 3.2 vCPU-hours."]}}